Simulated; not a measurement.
{"property": "capture of carriers at a defect's level", "host": "α-Al₂O₃", "formula": "Al2O3", "space_group": "R-3c", "defect": "Mg on a site of Al", "symbol": "Mg_Al", "level": "(0/-1)", "series": ["Capture at the levels of Mg_Al in α-Al₂O₃", "Capture at the (0/-1) level of Mg_Al in α-Al₂O₃, alone and with a neighbouring defect", "Capture at the (0/-1) level of defects on a site of Al in α-Al₂O₃", "Capture at the (0/-1) level of Mg on a cation's site, in several hosts"], "method": "Every value is calculated by DFT, and not measured, in our plane-wave PAW DFT code. Each is under its method's name: the screened hybrid HSE06; DD-r²SCAN, which is r²SCAN with a share of 1/ε∞ = 0.322 of unscreened exact exchange; the middle-range hybrid HISS; or plain r²SCAN, whose gap is too narrow. The cell has 190 sites, on r²SCAN's lattice, with one mean-value k-point and smooth cutoffs centred on 510 eV (HSE06 and HISS) and 540 eV (DD-r²SCAN and r²SCAN). Each charge's start came from a search of many sites, shapes and spins in r²SCAN and HSE06, on an earlier build. HSE06 relaxed those starts. To find two states that a downhill path joins, one charge's structure is then given the other charge and relaxed. Each method relaxed both states at those spins, and followed each along the line through the minima, with closed shells kept unpolarised. Lower electronic states were searched for at both minima's structures, and not at the other points. The points take a looser SCF tolerance than the default, which moved a test's energy by under 0.2 meV. Where the carrier leaves its orbital on the defect, the difference of the two curves is extended as a straight line. Levels have Kumagai and Oba's correction (Phys. Rev. B 89, 195205), and count from that method's own band edges. The ions beyond the cell are added, as a second vibration that a point charge displaces, to the relaxation energies, Huang–Rhys factors, light, barriers and cross-sections. Cross-sections follow Alkauskas, Yan and Van de Walle (Phys. Rev. B 90, 075202), on each method's anharmonic curves. All take HSE06's electron–phonon coupling with the bands within 26 meV of the edge, uncorrected for the cell's charge, and a point charge's Sommerfeld factor at HSE06's harmonic mean mass. That analysis is by our own code. There is no spin–orbit coupling, dispersion term, vibrational entropy or narrowing of the gap by vibrations.", "lab_check": {"result": "This kind missed most of the marks that were set before it was compared with measurements. Only its levels passed. The figures are HSE06's, mostly for Si, Ge and GaN, and no gate oxide or silicon nitride was checked.", "levels": "Passed in HSE06 and DD-r²SCAN, and missed in the other two. 55 of 57 were found, and missed by 0.13 eV on average (10% of the gap), and by up to 0.67. DD-r²SCAN's missed by 0.13, HISS's by 0.18 and r²SCAN's by 0.28. Differences within a host missed by 0.14 eV, which is 90% of their mean size, though those over 0.2 eV had the right sign in 93% of pairs. The only three in oxides (Ga₂O₃ and ZnO) were all about 0.4 eV too shallow (34 to 71% of their depth). HSE06's gaps of GaN and AlN are 8% too narrow, and the other hybrids' 5 to 16% too wide. Oxides' gaps may be further off.", "relaxation_energies": "Missed. 20 were too large by 0.17 eV on average (53% of the measured mean), as an offset and not a factor, and the other hybrids' were larger still. In GaN about 0.07 eV of that comes from how the measured ones are defined. Changes within a host were good to 28%, and those over 0.1 eV had the right sign in 96% of pairs. Ten phonon energies were 37% too low, largely as they leave out the ions beyond the cell.", "light": "Missed. All 16 energies were too low, by 0.45 eV on average (17%; DD-r²SCAN's missed by 12% and HISS's by 11%) and by up to 1.3 in ZnO, though changes over 0.2 eV within a host all had the right sign. Ten widths in GaN were within 11% on average, but their order was unreliable.", "cross_sections": "Missed badly. 30 of 44 got a value. The 16 that release under three times their relaxation energy were off by a median factor of 10, and by up to 10⁵. The other 14 were off by a median factor of about 6,000, and by up to 10¹⁰ or more, nearly all too low, as were all 7 at attractive centres.", "barriers": "Missed. The cross-sections' own had a value for only 11, which missed by 0.02 eV on average, or as much as their size. Of the 16 classical barriers on the curves, 8 were under 0.1 eV, and the rest were 0.12 to 2.3 eV. So a high barrier or a small cross-section here doesn't show that the real capture is slow."}, "known_error": "A random sample, of 69 levels of 25 defects, was repeated in HSE06 in a cell about twice as large, at one k-point. In gaps over 2 eV the levels moved by 0.3% of the gap on average, the relaxation energies by 1.5% of their mean and the barriers by 5% of theirs. In narrower gaps those were 1.3%, 7% and 27%, the last mostly in a few cases. Cross-sections typically moved under twofold, but at worst by over 10⁵ (in Ge). By the later, fuller set of those repeats, about one in nine distances between the minima, and one in seven Huang–Rhys factors, moved by 10% or more. Searching 26 crossings in all coordinates changed their barriers by about 20% of their mean, and lowered 5 by over 0.1 eV. In a small cell, VASP's HSE06 repeated 172 sums of the two relaxation energies to 0.3% of their mean in the wider gaps, and to 0.5% in the narrower. In one more it ended in another electronic state, and was 55% higher. A barrier that rests on an extended curve is rough. Searching 61 defects again, with three times the random moves, found a lower state at 7 of their 183 stable charges (4%).", "definitions": "Q is the mass-weighted distance along the straight line from the higher charge's minimum (x = 0) to the lower's (x = 1). A charge's relaxation energy is its energy at the other's structure above its own minimum. Its phonon energy is from the cell's curvature along Q about that minimum, and its Huang–Rhys factor counts the phonons in its relaxation. A barrier on the curves is the least classical energy at which the two states meet, with the carrier at its band's edge. Tunnelling or a crossing off the line can make a real activation energy far lower, and a repulsive centre's field adds to it. Marcus's is (released − λ)²/4λ, for the mean relaxation energy λ, where the two are within twofold. A capture is inverted if it releases more than the final charge's relaxation energy. Light's energies are vertical ones, between the level and that band's edge. They're given where they lie in the gap and both charges keep the carrier on the defect, and don't show that it glows. A width is at half height, for a Gaussian. It takes one vibration along the line for all those in the cell, and so is narrower than they would give wherever soft and stiff ones both take part. A cross-section is for direct capture by many phonons alone, into one final structure, and is the coefficient over √(3kT/m), with the density-of-states mass. It leaves out capture through excited or hydrogen-like states, other vibrations, Auger capture and light, so a real one can be far larger. The carrier is taken to be in its band, though many oxides trap holes by themselves. A host's atom between the sites, with an empty site beside it, has sometimes just swung aside by about 1 Å, with its bonds whole. A small v is a vacancy.", "notes_with_values_in_HSE06_unless_they_name_another_method": ["Some of these results are doubtful; see the notes after them."], "band_gap_eV": {"HSE06": 8.11, "DD-r²SCAN": 10.15, "HISS": 9.45, "r²SCAN": 7.15}, "level_above_valence_band_eV": {"HSE06": 0.69, "DD-r²SCAN": 1.73, "HISS": 1.18, "r²SCAN": 0.2}, "distance_between_the_minima_u½Å": {"HSE06": 1.56, "DD-r²SCAN": 1.72, "HISS": 1.72, "r²SCAN": 0.31}, "longest_move_of_an_atom_Å": {"HSE06": 0.16, "DD-r²SCAN": 0.17, "HISS": 0.17, "r²SCAN": 0.02}, "part_of_each_relaxation_energy_from_ions_beyond_the_cell_eV": 0.39, "states": [{"charge": 0, "net_spin_μB": 1, "structure_in_HSE06": "One Mg lies on a 6-fold site of Al, with 6 O at 1.90 to 2.34 Å.", "relaxation_is_a_rough_one_from_an_extended_curve_in": "HSE06, DD-r²SCAN, HISS and r²SCAN", "relaxation_energy_eV": {"HSE06": 1.2, "DD-r²SCAN": 1.55, "HISS": 1.53, "r²SCAN": 0.43}, "phonon_energy_meV": {"HSE06": 54, "DD-r²SCAN": 59, "HISS": 59, "r²SCAN": 53}, "Huang_Rhys_factor": {"HSE06": 19.0, "DD-r²SCAN": 23.0, "HISS": 23.0, "r²SCAN": 4.3}}, {"charge": -1, "net_spin_μB": 0, "structure_in_HSE06": "One Mg lies on a 6-fold site of Al, with 6 O at 1.95 to 2.09 Å.", "relaxation_energy_eV": {"HSE06": 1.51, "DD-r²SCAN": 1.73, "HISS": 1.73, "r²SCAN": 0.45}, "phonon_energy_meV": {"HSE06": 64, "DD-r²SCAN": 64, "HISS": 64, "r²SCAN": 70}, "Huang_Rhys_factor": {"HSE06": 21.0, "DD-r²SCAN": 25.0, "HISS": 25.0, "r²SCAN": 4.5}}], "electron_capture": {"reaction": "Mg_Al(0) + e⁻ → Mg_Al(-1)", "centre": "neutral", "energy_released_eV": {"HSE06": 7.42, "DD-r²SCAN": 8.42, "HISS": 8.26, "r²SCAN": 6.95}, "barrier_rests_on_an_extended_curve_in": "r²SCAN", "barrier_on_the_curves_eV": {"HSE06": "over 2.5", "DD-r²SCAN": "over 2.5", "HISS": "over 2.5", "r²SCAN": "over 2.5"}, "Marcus's_barrier_eV": {"HSE06": "over 2.5", "DD-r²SCAN": "over 2.5", "HISS": "over 2.5", "r²SCAN": "over 2.5"}, "emitted_light_eV": {"HSE06": 5.91, "DD-r²SCAN": 6.69, "HISS": 6.53, "r²SCAN": 6.5}, "its_width_at_0_K_eV": {"HSE06": 0.81, "DD-r²SCAN": 0.83, "HISS": 0.83, "r²SCAN": 0.52}, "doubts_on_the_cross_section": "In HSE06 the capture releases over three times its relaxation energy, where one vibration gives far too little, and other routes usually take over.", "direct_multiphonon_cross_section_at_300_K_cm²": {"HSE06": "under 1e-24", "DD-r²SCAN": "under 1e-24", "HISS": "under 1e-24", "r²SCAN": "under 1e-24"}, "in_HSE06": {"coupling_eV_per_u½Å": 0.011, "coupling_taken_at": "Mg_Al(0)", "Sommerfeld_factor_at_300_K": 1.0}}, "hole_capture": {"reaction": "Mg_Al(-1) + h⁺ → Mg_Al(0)", "centre": "attractive", "energy_released_eV": {"HSE06": 0.69, "DD-r²SCAN": 1.73, "HISS": 1.18, "r²SCAN": 0.2}, "barrier_rests_on_an_extended_curve_in": "HSE06, DD-r²SCAN, HISS and r²SCAN", "barrier_on_the_curves_eV": {"HSE06": 0.06, "DD-r²SCAN": 0.01, "HISS": 0.02, "r²SCAN": 0.03}, "Marcus's_barrier_eV": {"HSE06": 0.08, "DD-r²SCAN": 0.0, "HISS": 0.03, "r²SCAN": 0.03}, "absorbed_light_that_frees_the_carrier_eV": {"HSE06": 2.2, "DD-r²SCAN": 3.46, "HISS": 2.92, "r²SCAN": 0.65}, "doubts_on_the_cross_section": "A value over 2.0e-14 cm² passes what s-wave scattering allows at 300 K, so it only shows that the capture is very fast.", "direct_multiphonon_cross_section_at_300_K_cm²": {"HSE06": 5e-14, "DD-r²SCAN": 2.7e-13, "HISS": 1.6e-13, "r²SCAN": 9.4e-15}, "its_range_among_the_hybrids_in_decades": 0.7, "in_HSE06": {"coupling_eV_per_u½Å": 0.054, "coupling_taken_at": "Mg_Al(0)", "Sommerfeld_factor_at_300_K": 15.0, "coefficient_at_300_K_cm³_per_s": 4e-07, "cross_section_cm²": {"150 K": 9.2e-14, "450 K": 3.8e-14}, "its_activation_energy_near_300_K_eV": -0.02}}, "agreement_between_methods": {"the_level_lies": {"in the gap's lower half": "HSE06, DD-r²SCAN, HISS and r²SCAN"}, "the_lower_barrier_on_the_curves_is": {"the hole's": "HSE06, DD-r²SCAN, HISS and r²SCAN"}, "the_electron's_capture_is": {"inverted": "HSE06, DD-r²SCAN, HISS and r²SCAN"}, "the_hole's_capture_is": {"not inverted": "HSE06, HISS and r²SCAN", "inverted": "DD-r²SCAN"}, "range_of_λ_among_the_hybrids_as_percent_of_its_mean": 19}, "atoms_in_HSE06": {"orbital_that_takes_the_carrier": "By Löwdin's projections at x = 0.5 and one k-point, which can make like atoms differ, it has 53% on O6 (mostly p) and 15% on O8 (mostly p), and 8% on the half of the atoms that is furthest from the defect.", "bonds_and_near_distances_that_change_most_Å_from_0_to_-1": ["O6–Mg1 2.340 → 2.092", "O6–O8 2.46 → 2.68", "Al1–O6 2.052 → 1.932", "Al2–O6 1.941 → 1.833", "Al2–O7 1.902 → 2.010", "Al3–O9 1.871 → 1.975", "O8–Al4 2.041 → 1.956"], "columns": "atom | place at x = 0, in Å from the defect's middle | move to x = 1, in Å | moments at x = 0 and 1, in μB | Bader charges likewise", "nearest_atoms": ["Mg1 | 0.00 0.00 0.00 | -0.07 -0.02 0.06 | 0.01 0.00 | 1.74 1.74", "O1 | 1.74 0.11 -0.76 | -0.03 0.00 0.01 | 0.00 0.00 | -1.72 -1.72", "O2 | -0.86 -1.59 -0.71 | 0.02 -0.03 -0.04 | 0.02 0.00 | -1.71 -1.72", "O3 | -1.08 1.44 -0.73 | 0.01 0.01 -0.02 | 0.01 0.00 | -1.71 -1.72", "O4 | 0.67 1.25 1.50 | 0.03 0.02 0.01 | 0.00 0.00 | -1.71 -1.72", "O5 | 0.63 -1.30 1.52 | 0.05 -0.03 -0.01 | 0.02 0.00 | -1.70 -1.72", "O6 | -1.70 0.02 1.61 | 0.12 -0.02 -0.10 | 0.65 0.00 | -1.14 -1.72", "Al1 | -0.02 -0.03 2.79 | -0.05 0.01 -0.06 | 0.01 0.00 | 2.59 2.59", "Al2 | -2.50 1.43 0.54 | 0.07 -0.09 0.07 | 0.01 0.00 | 2.59 2.59", "Al3 | -2.51 -1.49 2.35 | 0.06 0.11 -0.05 | 0.01 0.00 | 2.59 2.59", "O7 | -3.22 2.66 -0.72 | 0.00 -0.02 0.01 | 0.00 0.00 | -1.73 -1.72", "O8 | -3.16 -0.11 3.58 | -0.03 -0.02 0.06 | 0.16 0.00 | -1.59 -1.73", "O9 | -3.18 -2.67 3.63 | 0.00 0.02 -0.01 | 0.00 0.00 | -1.73 -1.73", "Al4 | -2.42 -1.40 4.97 | -0.03 0.01 -0.03 | 0.00 0.00 | 2.59 2.59"]}, "curves_in_HSE06": {"columns": "x | Q in u½Å | the cell's energy in eV above its own minimum, of Mg_Al(0) | of Mg_Al(-1). Brackets mark a point that the curve leaves out, as one charge's electrons are changing their state there or before it, and a dash one that wasn't obtained.", "points": ["-1.66 | -2.59 | 2.607 | 7.571", "-1.23 | -1.92 | 1.406 | 5.350", "-0.82 | -1.28 | 0.608 | 3.584", "-0.42 | -0.66 | 0.157 | 2.214", "0.00 | 0.00 | 0.000 | 1.114", "0.25 | 0.39 | 0.051 | 0.634", "0.50 | 0.78 | 0.189 | 0.285", "0.75 | 1.17 | (0.359) | 0.072", "1.00 | 1.56 | (0.440) | 0.000", "1.35 | 2.10 | (0.602) | 0.147", "1.70 | 2.66 | (1.053) | 0.611", "2.05 | 3.20 | (1.835) | 1.416", "2.40 | 3.75 | (3.016) | 2.622"]}, "host_crystal": {"primitive_cell_Å": ["-4.7596 0.0000 0.0000", "2.3798 -4.1219 0.0000", "-2.3798 1.3740 4.3321"], "supercell_matrix": [[-2, -3, -1], [0, 2, -1], [3, 0, -1]], "nearest_image_Å": 12.7, "means_over_directions_in_r²SCAN": {"optical_permittivity": 3.1, "static_permittivity": 10.1, "mean_longitudinal_optical_phonon_meV": 108}, "masses_of_one_band_and_valley_in_HSE06": {"electron": {"density_of_states": 0.38, "harmonic_mean": 0.38}, "hole": {"density_of_states": 2.1, "harmonic_mean": 0.9}}}, "notes_on_the_results": {"notes_with_values_in_HSE06_unless_they_name_another_method": ["In r²SCAN the carrier's orbital reaches across much of the cell, so its values may depend on the cell's size."]}, "run_times": ["HSE06 relaxation and search for lower electronic states in our DFT code, 3 runs (190 atoms): 19 to 26 s each on one H100.", "HSE06 in our DFT code: both charges' relaxations, the points of both curves, and the searches for lower electronic states (190 atoms): 194 s on one H100.", "HSE06 relaxation of the perfect supercell, and band edges in the primitive cell, in our DFT code (190 atoms): 22 s on one H200.", "HSE06 electron–phonon couplings with the band edges in our DFT code (190 atoms): 81 s on one H100.", "DD-r²SCAN in our DFT code: both charges' relaxations, the points of both curves, and the searches for lower electronic states (190 atoms): 233 s on one H100.", "DD-r²SCAN relaxation of the perfect supercell, and band edges in the primitive cell, in our DFT code (190 atoms): 14 s on one H200.", "HISS in our DFT code: both charges' relaxations, the points of both curves, and the searches for lower electronic states (190 atoms): 252 s on one H100.", "HISS relaxation of the perfect supercell, and band edges in the primitive cell, in our DFT code (190 atoms): 28 s on one H200.", "r²SCAN in our DFT code: both charges' relaxations, the points of both curves, and the searches for lower electronic states (190 atoms): 580 s on 32 vCPUs (AMD EPYC 9755).", "r²SCAN relaxation of the perfect supercell, and band edges in the primitive cell, in our DFT code (190 atoms): 12 s on 32 vCPUs (AMD EPYC)."]}